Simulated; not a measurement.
{"formula": "GeO2", "space_group": "P4_12_12", "property": "large polarons", "method": {"name": "r²SCAN, by Fröhlich's model and Feynman's solution of it, from the band masses, the Born charges and the vibrations at Γ", "program": "dft", "known_error": "In our tests on six simple semiconductors and halides, the electrons' coupling lay within 20% of the value that follows from measurements in five (listed by Devreese, arXiv:cond-mat/0004497) and was half of it in CuCl (whose measured phonon we took from memory), and holes, edges of d or f bands and compounds of Pb, Bi or Po weren't tested."}, "notes": ["Masses are in electron masses, at the polar phonons' energy from each band edge, and α is the Fröhlich coupling. The model leaves out short-range forces, which can trap a carrier whatever its α.", "The remaining notes are on the crystal's structure and ground state.", "The gap in r²SCAN is typically 20 to 30% too narrow, by our tests."], "caution": "Some of these results are doubtful; see the notes after them.", "values": {"electron_frohlich_coupling": 1.68, "electron_polaron_binding_meV": 119, "electron_polaron_mass_m_e": 0.63, "hole_frohlich_coupling": 4.39, "hole_polaron_binding_meV": 325, "hole_polaron_mass_m_e": 11, "mean_longitudinal_polar_phonon_meV": 69}, "structure": {"cell": {"a": 4.98, "c": 7.11}, "sites": [["Ge", "4a", 0.1742, 0.1742, 0], ["O", "8b", 0.1671, 0.7742, 0.4573]], "relaxed_in": "r²SCAN", "starting_structure": "a calculated one from the Materials Project"}, "ground_state": {"method": "r²SCAN", "program": "dft", "energy_above_hull_meV_per_atom": 72, "magnetic_order": "none"}, "notes_on_the_results": {"notes": ["ε∞ is 2.78 and ε₀ is 5.34, and 1/ε∞ − 1/ε₀, as a mean over directions, is 0.172. The longitudinal polar modes that screen most lie between 35 and 119 meV. One mean stands for them only roughly.", "Electrons, at Γ: the conductivity mass is 0.46, and α uses ⟨√m⟩² = 0.45. Summed over the polar modes, α is 1.68, and with a mean phonon of 69 meV the length √(ħ/2mω) is 11.0 Å. The polaron is bound by 119 meV, and its mass is 0.63.", "Holes, at Γ: the conductivity mass is 3.8, and α uses ⟨√m⟩² = 3.1. Summed over the polar modes, α is 4.39, and with a mean phonon of 69 meV the length √(ħ/2mω) is 4.2 Å. The polaron is bound by 325 meV, and its mass is 11. So heavy a carrier, with so short a length, may really be a small polaron, which this model doesn't describe.", "Each band within 0.12 eV of an edge is calculated out to 0.4 Å⁻¹ from it, and interpolated smoothly between the calculated directions. The conductivity mass is from the carriers' mean squared speed in those bands, by Boltzmann's weights. Their kT is set to two fifths of the phonons' energy, so that a parabolic band's current would be carried at that energy.", "For the coupling and the range of masses, a band is taken as a parabola in each direction, which understates α and the polaron's mass where it flattens further out. Where it doesn't reach the phonons' energy, the parabola is fitted where it comes nearest to that, and is rough. In the coupling, a split-off band counts by its Boltzmann factor at 300 K, or is left out if it's over 0.04 eV away and flat in some direction. A polaron's mass is the conductivity mass times the factor that Feynman's whole solution gives for the ellipsoid that best fits its band.", "The remaining notes are on the crystal's structure and ground state.", "The crystal lies 72 meV per atom above another structure of this formula, one from the Materials Project in space group P4_2/mnm."]}, "run_times": {"this_property": ["r²SCAN DFPT Γ-point phonons, permittivity and Born charges with their ground state (12 atoms, 64 k-points, further k-points of its own for the field's response): 24 s on 16 vCPUs (AMD EPYC).", "r²SCAN single point with band energies (12 atoms, 64 k-points, bands at 49 k-points): 18 s on 4 vCPUs (AMD EPYC).", "Together these used 7.6 vCPU-minutes."]}}